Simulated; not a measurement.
{"series": "dissociative adsorption, as the crystal changes (reaction: BH₃(g) → BH₂* + H*; face: (001)-2×1; cover of the other sites: none; site: the two atoms of one dimer; strain: strained by +1.5% in its plane)", "what_changes": "the crystal", "about": "These values are gathered from the members' own records, and the series may have further members that aren't given here. A pair of members is compared in the methods that have both. The methods disagree on it if two put it in opposite orders, each by more than any stated margin, and it's otherwise too close to tell if one is within that margin. Signs are counted likewise. A percentage is null where the mean size is within the margin. Agreement between methods doesn't show that they're right.", "quantities": [{"quantity": "the barrier from the lowest earlier minimum on the surface to the saddle, in eV", "methods_and_checks": ["Plane-wave PAW DFT on slabs in the DFT code, with no zero-point terms. A learned potential proposed the structures, r²SCAN+rVV10 converged them, and any other method is a single point on those. This sort of step missed our check against measurements. Against 3 measured activation energies of hydrides' and HCl's sticking on Si(001) and Ge(001), with zero-point terms added and the lowest of our mechanisms for each, r²SCAN+rVV10 was off by 0.33 eV on average (98% of their mean size), and too low in each. On the same structures the error was 0.26 eV (77%) in HSE06-D3(BJ), 0.21 eV (62%) in rev-vdW-DF2, 0.19 eV (57%) in RPBE. An apparent activation energy of sticking is only a rough measure of the saddle's energy from the gas. RPBE has no dispersion term, so can put a state that dispersion binds, as it does a large adsorbed molecule, far too high. The methods' agreement is therefore also counted without it."], "members": [{"member": "Ge, at the two atoms of one dimer (bare Ge and bare Ge)", "note": "Its own record lists a doubt. In its lowest product a fragment is also bonded to a further atom of the surface, and other members may have missed such a form.", "r²SCAN+rVV10": 0.14, "HSE06-D3(BJ)": 0.15, "rev-vdW-DF2": 0.18, "RPBE": 0.19}, {"member": "Si, at the two atoms of one dimer (bare Si and bare Si)", "note": "Its own record lists a doubt. In its lowest product a fragment is also bonded to a further atom of the surface, and other members may have missed such a form.", "r²SCAN+rVV10": 0.08, "HSE06-D3(BJ)": 0.08, "rev-vdW-DF2": 0.06, "RPBE": 0.06}], "agreement": {"margin": 0.03, "all methods but RPBE": {"on_each_member's_sign": {"agree": 2, "disagree": 0}, "on_each_pair's_order": {"agree": 1, "disagree": 0}}, "all methods": {"on_each_member's_sign": {"agree": 2, "disagree": 0}, "on_each_pair's_order": {"agree": 1, "disagree": 0}}, "HSE06-D3(BJ) against r²SCAN+rVV10": {"on_each_member's_sign": {"agree": 2, "disagree": 0}, "on_each_pair's_order": {"agree": 1, "disagree": 0}, "mean_difference": 0.005, "mean_absolute_difference_as_percent_of_the_mean_size": 4.5, "mean_absolute_difference_in_changes_between_members_as_percent_of_their_mean_size": 16.7}, "rev-vdW-DF2 against r²SCAN+rVV10": {"on_each_member's_sign": {"agree": 2, "disagree": 0}, "on_each_pair's_order": {"agree": 1, "disagree": 0}, "mean_difference": 0.01, "mean_absolute_difference_as_percent_of_the_mean_size": 27.3, "mean_absolute_difference_in_changes_between_members_as_percent_of_their_mean_size": 100.0}, "RPBE against r²SCAN+rVV10": {"on_each_member's_sign": {"agree": 2, "disagree": 0}, "on_each_pair's_order": {"agree": 1, "disagree": 0}, "mean_difference": 0.015, "mean_absolute_difference_as_percent_of_the_mean_size": 31.8, "mean_absolute_difference_in_changes_between_members_as_percent_of_their_mean_size": 116.7}}}, {"quantity": "the largest rise on the whole way from the reactants to the products, any desorption included, in eV", "methods_and_checks": ["Plane-wave PAW DFT on slabs in the DFT code, with no zero-point terms. A learned potential proposed the structures, r²SCAN+rVV10 converged them, and any other method is a single point on those. This sort of step missed our check against measurements. Against 3 measured activation energies of hydrides' and HCl's sticking on Si(001) and Ge(001), with zero-point terms added and the lowest of our mechanisms for each, r²SCAN+rVV10 was off by 0.33 eV on average (98% of their mean size), and too low in each. On the same structures the error was 0.26 eV (77%) in HSE06-D3(BJ), 0.21 eV (62%) in rev-vdW-DF2, 0.19 eV (57%) in RPBE. An apparent activation energy of sticking is only a rough measure of the saddle's energy from the gas. RPBE has no dispersion term, so can put a state that dispersion binds, as it does a large adsorbed molecule, far too high. The methods' agreement is therefore also counted without it."], "members": [{"member": "Ge, at the two atoms of one dimer (bare Ge and bare Ge)", "note": "Its own record lists a doubt. In its lowest product a fragment is also bonded to a further atom of the surface, and other members may have missed such a form.", "r²SCAN+rVV10": 0.14, "HSE06-D3(BJ)": 0.15, "rev-vdW-DF2": 0.18, "RPBE": 0.19}, {"member": "Si, at the two atoms of one dimer (bare Si and bare Si)", "note": "Its own record lists a doubt. In its lowest product a fragment is also bonded to a further atom of the surface, and other members may have missed such a form.", "r²SCAN+rVV10": 0.08, "HSE06-D3(BJ)": 0.08, "rev-vdW-DF2": 0.06, "RPBE": 0.06}], "agreement": {"margin": 0.03, "all methods but RPBE": {"on_each_member's_sign": {"agree": 2, "disagree": 0}, "on_each_pair's_order": {"agree": 1, "disagree": 0}}, "all methods": {"on_each_member's_sign": {"agree": 2, "disagree": 0}, "on_each_pair's_order": {"agree": 1, "disagree": 0}}, "HSE06-D3(BJ) against r²SCAN+rVV10": {"on_each_member's_sign": {"agree": 2, "disagree": 0}, "on_each_pair's_order": {"agree": 1, "disagree": 0}, "mean_difference": 0.005, "mean_absolute_difference_as_percent_of_the_mean_size": 4.5, "mean_absolute_difference_in_changes_between_members_as_percent_of_their_mean_size": 16.7}, "rev-vdW-DF2 against r²SCAN+rVV10": {"on_each_member's_sign": {"agree": 2, "disagree": 0}, "on_each_pair's_order": {"agree": 1, "disagree": 0}, "mean_difference": 0.01, "mean_absolute_difference_as_percent_of_the_mean_size": 27.3, "mean_absolute_difference_in_changes_between_members_as_percent_of_their_mean_size": 100.0}, "RPBE against r²SCAN+rVV10": {"on_each_member's_sign": {"agree": 2, "disagree": 0}, "on_each_pair's_order": {"agree": 1, "disagree": 0}, "mean_difference": 0.015, "mean_absolute_difference_as_percent_of_the_mean_size": 31.8, "mean_absolute_difference_in_changes_between_members_as_percent_of_their_mean_size": 116.7}}}, {"quantity": "the saddle's energy from the gas, in eV", "methods_and_checks": ["Plane-wave PAW DFT on slabs in the DFT code, with no zero-point terms. A learned potential proposed the structures, r²SCAN+rVV10 converged them, and any other method is a single point on those. This sort of step missed our check against measurements. Against 3 measured activation energies of hydrides' and HCl's sticking on Si(001) and Ge(001), with zero-point terms added and the lowest of our mechanisms for each, r²SCAN+rVV10 was off by 0.33 eV on average (98% of their mean size), and too low in each. On the same structures the error was 0.26 eV (77%) in HSE06-D3(BJ), 0.21 eV (62%) in rev-vdW-DF2, 0.19 eV (57%) in RPBE. An apparent activation energy of sticking is only a rough measure of the saddle's energy from the gas. RPBE has no dispersion term, so can put a state that dispersion binds, as it does a large adsorbed molecule, far too high. The methods' agreement is therefore also counted without it."], "members": [{"member": "Ge, at the two atoms of one dimer (bare Ge and bare Ge)", "note": "Its own record lists a doubt. In its lowest product a fragment is also bonded to a further atom of the surface, and other members may have missed such a form.", "r²SCAN+rVV10": -1.37, "HSE06-D3(BJ)": -1.32, "rev-vdW-DF2": -1.02, "RPBE": -0.71}, {"member": "Si, at the two atoms of one dimer (bare Si and bare Si)", "note": "Its own record lists a doubt. In its lowest product a fragment is also bonded to a further atom of the surface, and other members may have missed such a form.", "r²SCAN+rVV10": -2.15, "HSE06-D3(BJ)": -2.09, "rev-vdW-DF2": -1.93, "RPBE": -1.63}], "agreement": {"margin": 0.03, "all methods but RPBE": {"on_each_member's_sign": {"agree": 2, "disagree": 0}, "on_each_pair's_order": {"agree": 1, "disagree": 0}}, "all methods": {"on_each_member's_sign": {"agree": 2, "disagree": 0}, "on_each_pair's_order": {"agree": 1, "disagree": 0}}, "HSE06-D3(BJ) against r²SCAN+rVV10": {"on_each_member's_sign": {"agree": 2, "disagree": 0}, "on_each_pair's_order": {"agree": 1, "disagree": 0}, "mean_difference": 0.055, "mean_absolute_difference_as_percent_of_the_mean_size": 3.1, "mean_absolute_difference_in_changes_between_members_as_percent_of_their_mean_size": 1.3}, "rev-vdW-DF2 against r²SCAN+rVV10": {"on_each_member's_sign": {"agree": 2, "disagree": 0}, "on_each_pair's_order": {"agree": 1, "disagree": 0}, "mean_difference": 0.285, "mean_absolute_difference_as_percent_of_the_mean_size": 16.2, "mean_absolute_difference_in_changes_between_members_as_percent_of_their_mean_size": 16.7}, "RPBE against r²SCAN+rVV10": {"on_each_member's_sign": {"agree": 2, "disagree": 0}, "on_each_pair's_order": {"agree": 1, "disagree": 0}, "mean_difference": 0.59, "mean_absolute_difference_as_percent_of_the_mean_size": 33.5, "mean_absolute_difference_in_changes_between_members_as_percent_of_their_mean_size": 17.9}}}, {"quantity": "the adsorption energy, in eV", "methods_and_checks": ["Plane-wave PAW DFT on slabs in the DFT code, with no zero-point terms. A learned potential proposed the structures, r²SCAN+rVV10 converged them, and any other method is a single point on those. This sort of step missed our check against measurements. Against 3 measured activation energies of hydrides' and HCl's sticking on Si(001) and Ge(001), with zero-point terms added and the lowest of our mechanisms for each, r²SCAN+rVV10 was off by 0.33 eV on average (98% of their mean size), and too low in each. On the same structures the error was 0.26 eV (77%) in HSE06-D3(BJ), 0.21 eV (62%) in rev-vdW-DF2, 0.19 eV (57%) in RPBE. An apparent activation energy of sticking is only a rough measure of the saddle's energy from the gas. RPBE has no dispersion term, so can put a state that dispersion binds, as it does a large adsorbed molecule, far too high. The methods' agreement is therefore also counted without it."], "members": [{"member": "Ge, at the two atoms of one dimer (bare Ge and bare Ge)", "note": "Its own record lists a doubt. In its lowest product a fragment is also bonded to a further atom of the surface, and other members may have missed such a form.", "r²SCAN+rVV10": -1.5, "HSE06-D3(BJ)": -1.47, "rev-vdW-DF2": -1.2, "RPBE": -0.9}, {"member": "Si, at the two atoms of one dimer (bare Si and bare Si)", "note": "Its own record lists a doubt. In its lowest product a fragment is also bonded to a further atom of the surface, and other members may have missed such a form.", "r²SCAN+rVV10": -2.23, "HSE06-D3(BJ)": -2.18, "rev-vdW-DF2": -1.99, "RPBE": -1.69}], "agreement": {"margin": 0.03, "all methods but RPBE": {"on_each_member's_sign": {"agree": 2, "disagree": 0}, "on_each_pair's_order": {"agree": 1, "disagree": 0}}, "all methods": {"on_each_member's_sign": {"agree": 2, "disagree": 0}, "on_each_pair's_order": {"agree": 1, "disagree": 0}}, "HSE06-D3(BJ) against r²SCAN+rVV10": {"on_each_member's_sign": {"agree": 2, "disagree": 0}, "on_each_pair's_order": {"agree": 1, "disagree": 0}, "mean_difference": 0.04, "mean_absolute_difference_as_percent_of_the_mean_size": 2.1, "mean_absolute_difference_in_changes_between_members_as_percent_of_their_mean_size": 2.7}, "rev-vdW-DF2 against r²SCAN+rVV10": {"on_each_member's_sign": {"agree": 2, "disagree": 0}, "on_each_pair's_order": {"agree": 1, "disagree": 0}, "mean_difference": 0.27, "mean_absolute_difference_as_percent_of_the_mean_size": 14.5, "mean_absolute_difference_in_changes_between_members_as_percent_of_their_mean_size": 8.2}, "RPBE against r²SCAN+rVV10": {"on_each_member's_sign": {"agree": 2, "disagree": 0}, "on_each_pair's_order": {"agree": 1, "disagree": 0}, "mean_difference": 0.57, "mean_absolute_difference_as_percent_of_the_mean_size": 30.6, "mean_absolute_difference_in_changes_between_members_as_percent_of_their_mean_size": 8.2}}}, {"quantity": "the reaction energy, in eV", "methods_and_checks": ["Plane-wave PAW DFT on slabs in the DFT code, with no zero-point terms. A learned potential proposed the structures, r²SCAN+rVV10 converged them, and any other method is a single point on those. This sort of step missed our check against measurements. Against 3 measured activation energies of hydrides' and HCl's sticking on Si(001) and Ge(001), with zero-point terms added and the lowest of our mechanisms for each, r²SCAN+rVV10 was off by 0.33 eV on average (98% of their mean size), and too low in each. On the same structures the error was 0.26 eV (77%) in HSE06-D3(BJ), 0.21 eV (62%) in rev-vdW-DF2, 0.19 eV (57%) in RPBE. An apparent activation energy of sticking is only a rough measure of the saddle's energy from the gas. RPBE has no dispersion term, so can put a state that dispersion binds, as it does a large adsorbed molecule, far too high. The methods' agreement is therefore also counted without it."], "members": [{"member": "Ge, at the two atoms of one dimer (bare Ge and bare Ge)", "note": "Its own record lists a doubt. In its lowest product a fragment is also bonded to a further atom of the surface, and other members may have missed such a form.", "r²SCAN+rVV10": -1.71, "HSE06-D3(BJ)": -1.67, "rev-vdW-DF2": -1.36, "RPBE": -1.01}, {"member": "Si, at the two atoms of one dimer (bare Si and bare Si)", "note": "Its own record lists a doubt. In its lowest product a fragment is also bonded to a further atom of the surface, and other members may have missed such a form.", "r²SCAN+rVV10": -2.47, "HSE06-D3(BJ)": -2.34, "rev-vdW-DF2": -2.24, "RPBE": -1.85}], "agreement": {"margin": 0.03, "all methods but RPBE": {"on_each_member's_sign": {"agree": 2, "disagree": 0}, "on_each_pair's_order": {"agree": 1, "disagree": 0}}, "all methods": {"on_each_member's_sign": {"agree": 2, "disagree": 0}, "on_each_pair's_order": {"agree": 1, "disagree": 0}}, "HSE06-D3(BJ) against r²SCAN+rVV10": {"on_each_member's_sign": {"agree": 2, "disagree": 0}, "on_each_pair's_order": {"agree": 1, "disagree": 0}, "mean_difference": 0.085, "mean_absolute_difference_as_percent_of_the_mean_size": 4.1, "mean_absolute_difference_in_changes_between_members_as_percent_of_their_mean_size": 11.8}, "rev-vdW-DF2 against r²SCAN+rVV10": {"on_each_member's_sign": {"agree": 2, "disagree": 0}, "on_each_pair's_order": {"agree": 1, "disagree": 0}, "mean_difference": 0.29, "mean_absolute_difference_as_percent_of_the_mean_size": 13.9, "mean_absolute_difference_in_changes_between_members_as_percent_of_their_mean_size": 15.8}, "RPBE against r²SCAN+rVV10": {"on_each_member's_sign": {"agree": 2, "disagree": 0}, "on_each_pair's_order": {"agree": 1, "disagree": 0}, "mean_difference": 0.66, "mean_absolute_difference_as_percent_of_the_mean_size": 31.6, "mean_absolute_difference_in_changes_between_members_as_percent_of_their_mean_size": 10.5}}}]}